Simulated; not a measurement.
{"formula": "C8H8Cl2N4Zn", "space_group": "Ccce", "property": "phonon spectrum", "method": {"name": "harmonic phonons by finite displacements in r²SCAN+rVV10", "program": "The DFT code for the forces and phonopy 4.13 for the interpolation, with our own scripts for the force constants and sums", "known_error": "In our tests of r²SCAN on insulators without moments, the highest optical frequency at Γ, without any longitudinal shift, was typically 1.3% from the measured one (91 crystals) and the entropy at 298 K 1.2% (62), with nine in ten within about 6 and 4%, but one soft polar mode was 30% too low."}, "notes": ["The force constants are from frozen waves at 6 distinct wavevectors, on a superlattice that is at least 14 Å across.", "The LO–TO splitting is from Born charges and ε∞ found by perturbation theory with r²SCAN.", "The sums over the modes are given whether or not the crystal survives to each temperature, and leave out anharmonicity and thermal expansion.", "An instability between the calculated wavevectors could be missed, as could a weak one to a uniform strain.", "The Debye temperature is that of a Debye spectrum with the same mean frequency, and can lie far from the usual one, which rests on the sound waves.", "The dispersion's lines are in the reciprocal axes of the conventional cell, and run from Γ up to the wave that doubles the primitive cell. A point with * is interpolated, which is least sure for the lowest branches, and can make a real mode imaginary. At ζ = 0 the longitudinal modes have their shift for that direction. Only the lowest and the highest modes are listed, and … stands for the rest.", "Wavevectors q are in the reciprocal axes of the conventional cell.", "The remaining notes are on the crystal's structure and ground state.", "The gap in r²SCAN+rVV10 is typically 20 to 30% too narrow, by our tests."], "values": {"has_imaginary_modes": false, "highest_frequency_cm-1": 3206, "optical_frequencies_at_gamma_cm-1": [54, 64, 65, 70, 76, 77, 99, 108, 123, 124, 124, 131, 131, 137, 138, 139, 143, 143, 145, 146, 149, 150, 152, 159, 161, 170, 194, 195, 203, 204, 216, 217, 217, 221, 227, 230, 230, 242, 244, 359, 368, 381, 390, 470, 470, 474, 478, 651, 658, 658, 661, 711, 712, 715, 716, 773, 775, 778, 778, 824, 832, 839, 839, 933, 934, 943, 943, 1002, 1003, 1008, 1008, 1011, 1014, 1016, 1017, 1052, 1055, 1055, 1057, 1067, 1068, 1068, 1070, 1102, 1103, 1105, 1110, 1135, 1137, 1142, 1146, 1225, 1226, 1229, 1229, 1260, 1263, 1269, 1273, 1345, 1345, 1346, 1347, 1426, 1428, 1432, 1433, 1503, 1505, 1505, 1507, 1567, 1567, 1568, 1568, 1632, 1632, 1632, 1634, 3190, 3191, 3191, 3191, 3193, 3194, 3194, 3194, 3197, 3197, 3202, 3202, 3202, 3203, 3206, 3206], "frequencies_at_zone_boundary_cm-1": {"q = (0, 0, 1/2)": [30, 30, 57, 57, 62, 62, 75, 75, 92, 92, 97, 97, 111, 111, 124, 124, 138, 138, 142, 142, 151, 151, 152, 152, 158, 158, 181, 181, 183, 183, 193, 193, 205, 205, 218, 218, 227, 227, 234, 234, 236, 236, 364, 364, 386, 386, 470, 470, 478, 478, 655, 655, 659, 659, 712, 712, 715, 715, 774, 774, 778, 778, 828, 828, 840, 840, 934, 934, 943, 943, 1002, 1002, 1008, 1008, 1012, 1012, 1017, 1017, 1053, 1053, 1056, 1056, 1068, 1068, 1071, 1071, 1103, 1103, 1107, 1107, 1136, 1136, 1146, 1146, 1226, 1226, 1228, 1228, 1262, 1262, 1271, 1271, 1345, 1345, 1346, 1346, 1429, 1429, 1432, 1432, 1504, 1504, 1506, 1506, 1567, 1567, 1568, 1568, 1632, 1632, 1633, 1633, 3191, 3191, 3191, 3191, 3194, 3194, 3194, 3194, 3197, 3197, 3202, 3202, 3202, 3202, 3206, 3206], "q = (1, 0, 0)": [30, 40, 51, 60, 72, 76, 77, 89, 92, 93, 103, 104, 111, 119, 122, 122, 133, 136, 140, 143, 146, 146, 146, 151, 157, 157, 159, 163, 178, 195, 196, 205, 211, 216, 217, 217, 222, 228, 228, 232, 241, 248, 368, 373, 378, 381, 470, 472, 473, 475, 651, 658, 658, 661, 709, 709, 712, 713, 774, 775, 776, 777, 824, 825, 840, 843, 932, 940, 944, 948, 999, 1001, 1008, 1009, 1012, 1014, 1016, 1016, 1052, 1053, 1055, 1056, 1067, 1068, 1068, 1070, 1101, 1101, 1102, 1104, 1138, 1142, 1142, 1144, 1226, 1228, 1233, 1250, 1263, 1266, 1267, 1269, 1346, 1347, 1347, 1348, 1426, 1428, 1430, 1431, 1503, 1503, 1504, 1504, 1567, 1567, 1567, 1568, 1632, 1632, 1634, 1634, 3190, 3191, 3192, 3192, 3192, 3192, 3194, 3194, 3199, 3199, 3201, 3202, 3202, 3202, 3206, 3206], "q = (1/2, 1/2, 0)": [39, 39, 59, 59, 72, 72, 77, 77, 91, 91, 101, 101, 104, 104, 126, 126, 129, 129, 140, 140, 143, 143, 160, 160, 162, 162, 177, 177, 185, 185, 192, 192, 199, 199, 223, 223, 227, 227, 235, 235, 238, 238, 371, 371, 380, 380, 472, 472, 476, 476, 655, 655, 659, 659, 711, 711, 713, 713, 775, 775, 776, 776, 832, 832, 835, 835, 939, 939, 940, 940, 1003, 1003, 1005, 1005, 1014, 1014, 1016, 1016, 1053, 1053, 1055, 1055, 1068, 1068, 1070, 1070, 1102, 1102, 1105, 1105, 1139, 1139, 1143, 1143, 1227, 1227, 1234, 1234, 1265, 1265, 1268, 1268, 1345, 1345, 1347, 1347, 1429, 1429, 1430, 1430, 1503, 1503, 1505, 1505, 1567, 1567, 1568, 1568, 1632, 1632, 1633, 1633, 3191, 3191, 3191, 3191, 3193, 3193, 3194, 3194, 3199, 3199, 3200, 3200, 3205, 3205, 3205, 3205], "q = (1/2, 1/2, 1/2)": [42, 42, 47, 47, 61, 61, 86, 86, 92, 92, 105, 105, 116, 116, 122, 122, 129, 129, 136, 136, 149, 149, 152, 152, 157, 157, 175, 175, 188, 188, 194, 194, 217, 217, 219, 219, 224, 224, 226, 226, 235, 235, 374, 374, 377, 377, 472, 472, 475, 475, 656, 656, 658, 658, 710, 710, 713, 713, 775, 775, 776, 776, 833, 833, 835, 835, 939, 939, 941, 941, 1003, 1003, 1005, 1005, 1014, 1014, 1016, 1016, 1053, 1053, 1055, 1055, 1068, 1068, 1070, 1070, 1102, 1102, 1106, 1106, 1140, 1140, 1142, 1142, 1226, 1226, 1235, 1235, 1266, 1266, 1267, 1267, 1345, 1345, 1347, 1347, 1427, 1427, 1432, 1432, 1504, 1504, 1505, 1505, 1567, 1567, 1568, 1568, 1632, 1632, 1633, 1633, 3191, 3191, 3191, 3191, 3193, 3193, 3194, 3194, 3199, 3199, 3200, 3200, 3205, 3205, 3205, 3205], "q = (1, 0, 1/2)": [52, 52, 62, 62, 72, 72, 83, 83, 91, 91, 94, 94, 107, 107, 125, 125, 127, 127, 135, 135, 139, 139, 163, 163, 169, 169, 179, 179, 185, 185, 193, 193, 196, 196, 221, 221, 226, 226, 237, 237, 239, 239, 373, 373, 378, 378, 473, 473, 473, 473, 655, 655, 660, 660, 709, 709, 712, 712, 775, 775, 777, 777, 825, 825, 842, 842, 936, 936, 946, 946, 1000, 1000, 1009, 1009, 1013, 1013, 1016, 1016, 1053, 1053, 1054, 1054, 1068, 1068, 1069, 1069, 1101, 1101, 1103, 1103, 1140, 1140, 1144, 1144, 1230, 1230, 1238, 1238, 1265, 1265, 1267, 1267, 1347, 1347, 1348, 1348, 1429, 1429, 1429, 1429, 1504, 1504, 1504, 1504, 1567, 1567, 1567, 1567, 1633, 1633, 1633, 1633, 3190, 3190, 3192, 3192, 3192, 3192, 3194, 3194, 3199, 3199, 3202, 3202, 3202, 3202, 3206, 3206]}, "dispersion_cm-1": {"(ζ, 0, 0)": {"ζ = 0": [0, 0, 0, 54, 65, 65, 70, 76, 77, 99, 108, 123, 124, 125, 131, 131, 138, "…", 3202, 3202, 3203, 3206, 3206], "ζ = 1/2*": [33, 45, 61, 65, 69, 74, 77, 78, 86, 86, 87, 101, 106, 113, 121, "…", 3202, 3202, 3203, 3206, 3206], "ζ = 1": [30, 40, 51, 60, 72, 76, 77, 89, 92, 93, 103, 104, 111, 119, 122, 122, "…", 3202, 3202, 3202, 3205, 3206]}, "(0, ζ, 0)": {"ζ = 0": [0, 0, 0, 54, 64, 66, 70, 76, 77, 99, 108, 123, 124, 125, 131, 131, 137, "…", 3202, 3202, 3203, 3206, 3206], "ζ = 1/2*": [26, 34, 40, 55, 66, 67, 72, 89, 94, 96, 104, 106, 109, 123, 126, "…", 3200, 3204, 3205, 3205, 3205], "ζ = 1": [30, 40, 51, 60, 72, 76, 77, 89, 92, 93, 103, 104, 111, 119, 122, 122, "…", 3202, 3202, 3202, 3205, 3206]}, "(0, 0, ζ)": {"ζ = 0": [0, 0, 0, 54, 64, 65, 70, 76, 77, 99, 108, 124, 125, 126, 131, 131, 137, "…", 3202, 3202, 3203, 3206, 3206], "ζ = 1/4*": [17, 27, 41, 47, 62, 62, 72, 80, 86, 93, 106, 108, 115, 125, 125, "…", 3202, 3202, 3203, 3206, 3206], "ζ = 1/2": [30, 30, 57, 57, 62, 62, 75, 75, 92, 92, 97, 97, 111, 111, 124, 124, 138, 138, 142, 142, 151, 151, 152, 152, 158, 158, 181, 181, 183, 183, "…", 3193, 3193, 3194, 3194, 3197, 3197, 3202, 3202, 3202, 3202, 3206, 3206]}}, "density_of_states": {"bin_width_cm-1": 200, "percent_of_modes": [23, 10, 3, 9, 6, 17, 9, 9, 3, 0, 0, 0, 0, 0, 0, 8, 4]}, "mean_frequency_cm-1": 1028, "mean_frequency_by_element_cm-1": {"Zn": 150, "C": 857, "N": 727, "H": 1680, "Cl": 141}, "debye_temperature_of_the_mean_frequency_K": 1972, "widest_gap_cm-1": 1556, "branch_groups": [{"branches": 42, "range_cm-1": [0, 248], "kinetic_energy_percent": {"C": 33, "Cl": 29, "N": 18, "Zn": 14}}, {"branches": 4, "range_cm-1": [359, 390], "kinetic_energy_percent": {"C": 64, "H": 36}}, {"branches": 4, "range_cm-1": [470, 478], "kinetic_energy_percent": {"N": 68, "C": 24}}, {"branches": 4, "range_cm-1": [651, 661], "kinetic_energy_percent": {"N": 60, "C": 34}}, {"branches": 4, "range_cm-1": [709, 716], "kinetic_energy_percent": {"C": 85}}, {"branches": 4, "range_cm-1": [773, 778], "kinetic_energy_percent": {"C": 46, "N": 37, "H": 18}}, {"branches": 4, "range_cm-1": [824, 843], "kinetic_energy_percent": {"H": 87, "C": 11}}, {"branches": 4, "range_cm-1": [932, 948], "kinetic_energy_percent": {"H": 80, "C": 20}}, {"branches": 8, "range_cm-1": [999, 1017], "kinetic_energy_percent": {"H": 69, "C": 30}}, {"branches": 4, "range_cm-1": [1052, 1057], "kinetic_energy_percent": {"C": 62, "N": 29}}, {"branches": 4, "range_cm-1": [1067, 1071], "kinetic_energy_percent": {"N": 52, "C": 35, "H": 13}}, {"branches": 4, "range_cm-1": [1101, 1110], "kinetic_energy_percent": {"H": 59, "C": 33}}, {"branches": 4, "range_cm-1": [1135, 1146], "kinetic_energy_percent": {"C": 50, "H": 47}}, {"branches": 4, "range_cm-1": [1225, 1250], "kinetic_energy_percent": {"H": 82, "C": 18}}, {"branches": 4, "range_cm-1": [1260, 1273], "kinetic_energy_percent": {"C": 57, "N": 43}}, {"branches": 4, "range_cm-1": [1345, 1348], "kinetic_energy_percent": {"H": 82, "N": 15}}, {"branches": 4, "range_cm-1": [1426, 1440], "kinetic_energy_percent": {"H": 45, "C": 41, "N": 14}}, {"branches": 4, "range_cm-1": [1503, 1507], "kinetic_energy_percent": {"C": 46, "H": 43, "N": 11}}, {"branches": 4, "range_cm-1": [1567, 1568], "kinetic_energy_percent": {"C": 51, "N": 45}}, {"branches": 4, "range_cm-1": [1632, 1634], "kinetic_energy_percent": {"C": 77, "H": 13, "N": 10}}, {"branches": 16, "range_cm-1": [3190, 3206], "kinetic_energy_percent": {"H": 92}}], "zero_point_energy_meV_per_atom": 191.1, "vibrational_free_energy_meV_per_atom": {"50 K": 191, "100 K": 189, "200 K": 183, "298 K": 172, "600 K": 117, "1000 K": 6}, "vibrational_entropy_J_per_K_mol_atoms": {"50 K": 1.4, "100 K": 4.2, "200 K": 8.8, "298 K": 12.5, "600 K": 21.8, "1000 K": 31.2}, "isochoric_heat_capacity_J_per_K_mol_atoms": {"50 K": 2.6, "100 K": 5.4, "200 K": 8.1, "298 K": 10.5, "600 K": 16.3, "1000 K": 20.0}, "isochoric_specific_heat_at_298_K_J_per_g_K": 0.814, "mean_on_site_force_constant_N_per_m": {"Zn": 104, "C": 825, "N": 643, "H": 233, "Cl": 49}, "rms_displacement_along_one_axis_at_298_K_Å": {"Zn": 0.125, "C": 0.149, "N": 0.141, "H": 0.215, "Cl": 0.156}, "rms_displacement_along_one_axis_at_0_K_Å": {"Zn": 0.049, "C": 0.069, "N": 0.065, "H": 0.139, "Cl": 0.066}, "rms_displacement_by_axis_at_298_K_Å": {"Zn": {"a": 0.111, "b": 0.146, "c": 0.113}, "C": {"a": 0.138, "b": 0.167, "c": 0.14}, "N": {"a": 0.129, "b": 0.16, "c": 0.132}, "H": {"a": 0.207, "b": 0.233, "c": 0.204}, "Cl": {"a": 0.162, "b": 0.144, "c": 0.162}}}, "structure": {"origin_choice": 2, "cell": {"a": 10.051, "b": 10.456, "c": 10.112}, "sites": [["Zn", "4a", 0, 0.25, 0.25], ["C", "16i", 0.1456, 0.171, 0.5069], ["C", "16i", 0.2423, 0.1724, 0.6047], ["N", "16i", 0.1536, 0.2487, 0.4026], ["H", "16i", 0.0616, 0.1065, 0.5127], ["H", "16i", 0.2354, 0.1096, 0.6895], ["Cl", "8f", 0, 0.0182, 0.25]], "relaxed_in": "r²SCAN+rVV10", "starting_structure": "a measured one from the Crystallography Open Database"}, "ground_state": {"method": "r²SCAN+rVV10", "program": "dft", "energy_above_hull_meV_per_atom": 248, "magnetic_order": "none"}, "notes_on_the_results": {"notes": ["The optical frequencies at Γ are without the shift of the longitudinal modes, which takes none above the highest.", "The zone's boundary is listed only where a wave doubles the cell. The softest mode there has 29% of its kinetic energy on C, 27% on Cl, 23% on Zn and 18% on N, and moves the atoms mostly along b."]}, "run_times": {"this_property": ["r²SCAN+rVV10 single point, 161 runs: from 14 s (46 atoms, 64 k-points) to 45 s (92 atoms, 32 k-points) on 16 vCPUs, summing to 91 min.", "r²SCAN DFPT permittivity and Born charges with their ground state (46 atoms, 32 k-points, further k-points of its own for the field's response): 26 s on 16 vCPUs (AMD EPYC).", "phonopy, phonon spectrum and thermal properties from given force constants (46 atoms): 12 s on 4 vCPUs (AMD EPYC).", "phonopy, phonon density of states from given force constants (46 atoms): 4 s on 4 vCPUs (AMD EPYC).", "phonopy, phonon dispersion from given force constants (46 atoms): 2 s on 4 vCPUs (AMD EPYC).", "Together these used 24 vCPU-hours."]}}